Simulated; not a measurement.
{"formula": "YAgSe2", "space_group": "P2_12_12_1", "property": "point defect", "of": {"defect": "interstitial Y"}, "method": {"name": "r²SCAN supercell at one k-point, searched from several starting structures in PBEsol, corrected for its size, and set against HSE06's band edges", "program": "VASP 6.6.1, with our DFT code for the band edges and the permittivity, and pydefect 0.10.1 for the correction"}, "notes": ["Charges from +3 to −3 were calculated, in a supercell of 64 atoms whose images lie 10.9 Å apart. There, at one mean-value k-point, away from Γ, VASP relaxed 18 defect structures with PBEsol, and then, with r²SCAN, the best at each charge that the defect held. A relaxation stops, often at its first step in the second functional, once it is predicted to gain under 4 meV more in the first or 8 meV in the second, and that gain is counted. One that runs out of steps may have up to 50 meV left. The size correction (after Kumagai and Oba) uses a static permittivity of 14.6 to 17.3 by axis.", "The remaining notes are on the crystal's structure and ground state.", "A real form can lie above another if it is made at high pressure or temperature. DFT can also misrank two forms, as r²SCAN puts rutile above anatase, and hcp Co above bcc.", "r²SCAN puts Cu's and Ag's filled d levels too high, so such a compound's gap is typically 0.6 to 1.1 eV too narrow, and can close."], "caution": "Some of these results are doubtful; see the notes after them.", "structure": {"cell": {"a": 4.243, "b": 6.821, "c": 13.787}, "sites": [["Ag", "4a", 0.005, 0.2051, 0.3743], ["Y", "4a", 0.2302, 0.7055, 0.3725], ["Se", "4a", 0.2305, 0.5905, 0.7262], ["Se", "4a", 0.2349, 0.991, 0.5258]], "relaxed_in": "r²SCAN", "starting_structure": "a calculated one from the Materials Project"}, "values": {"host_band_gap_eV": 2.06, "stable_charges": [3, 2, 1, 0], "further_charges_may_be_stable": true, "transition_levels": [{"charges": "+3/+2", "above_valence_band_eV": 1.4, "below_conduction_band_eV": 0.66}, {"charges": "+2/+1", "above_valence_band_eV": 1.76, "below_conduction_band_eV": 0.29}, {"charges": "+1/0", "above_valence_band_eV": 1.82, "below_conduction_band_eV": 0.23}], "formation_energy_with_fermi_level_at_valence_band_top_eV": {"+3": 0.04, "+2": 1.43, "+1": 3.19, "0": 5.02}, "formation_energy_with_fermi_level_in_mid_gap_eV": 3.12, "growth_for_these_energies": {"favours_the_defect": "most", "chemical_potentials_from_elements_at_0_K_eV": {"Y": -4.88}, "in_equilibrium_with": ["elemental Ag", "solid Y₂Se₃ from the Materials Project"]}, "opposite_growth": {"chemical_potentials_from_elements_at_0_K_eV": {"Y": -5.43}, "in_equilibrium_with": ["solid AgSe₂ (structure by analogy)"], "adds_to_formation_energy_eV": 0.55}, "unpaired_electrons": {"+3": 0, "+2": 1, "+1": 0, "0": 1}, "capture_of_a_carrier": {"charge_before": 2, "captures": "hole", "zero_phonon_line_eV": 1.39, "relaxation_energy_eV": 0.2, "mean_phonon_energy_meV": null, "huang_rhys_factor": null, "classical_barrier_to_nonradiative_capture_eV": null, "emission_peak_if_radiative_eV": 1.19, "emission_width_at_300_K_eV": 0.24}}, "ground_state": {"method": "r²SCAN", "program": "our DFT code", "energy_above_hull_meV_per_atom": 10, "magnetic_order": "none"}, "notes_on_the_results": {"notes": ["From another starting structure this defect rearranged the whole cell, so a lower form exists, its energies are upper limits, and its levels may be wrong.", "Aligned by the mean electrostatic potential, HSE06's valence-band top lies 0.33 eV below r²SCAN's, and its conduction-band bottom 0.16 eV above r²SCAN's, whose gap is 1.57 eV with the supercell's settings. Unless it is said below, a deep level stays put while those edges move, so its depth changes by that edge's shift.", "At a charge of +3, it has 6 Se at 2.73 to 3.10 Å, and one Ag atom has moved 2.3 Å away from it. At a charge of +2, with one unpaired electron, it has 6 Se at 2.70 to 3.16 Å, and one Ag atom has moved 2.3 Å away from it. At a charge of +1, it has 5 Se at 2.71 to 3.06 Å and 1 Ag at 2.87 Å, and one Ag atom has moved 1.5 Å away from it. At a charge of 0, with one unpaired electron and 48% of the atoms' spin on two Y, it has 5 Se at 2.72 to 3.12 Å and 2 Ag at 2.89 to 3.28 Å, and one Ag atom has moved 1.5 Å away from it. At a charge of −1, it has 4 Se at 2.69 to 2.97 Å and 3 Ag at 2.92 to 3.25 Å, and one Ag atom has moved 1.5 Å away from it.", "From its element at 0 K, whatever else that would form, it costs 4.88 eV less.", "At a charge of +2 the defect can capture a hole from the valence-band top, which frees 1.39 eV. The atoms then move, by 13.0 amu^½ Å in mass-weighted distance, and give 0.20 eV to phonons, so the emission peaks at 1.19 eV. Of that relaxation, 0.16 eV is the correction for the cell's size, mostly for the ions' polarisation beyond it. The motion and its forces are only those within the cell. They relax too little within the cell for the phonons' energy to be told from noise, but by a classical estimate the band is 0.24 eV wide at half its height at 300 K. As it came, that energy is 32 meV, for a Huang–Rhys factor of 6.3, which is only for information. The two states' parabolas cross 1.8 eV up, which is the classical barrier to capture without light. Any error in HSE06's gap passes into these energies. With so little relaxation the barrier can't be told from noise either. In our tests in GaN, this method's emission peaks were 0.15 to 0.9 eV too low.", "At a charge of +3 at least one starting structure didn't settle, or rearranged the whole cell, and is left out.", "The energy at a charge of −1 turns on whether one of its orbitals shifts with a band edge from r²SCAN to HSE06, so neither that nor its levels are settled. Whether a charge more negative than 0 is stable isn't known, since that turns on an energy that this method can't give.", "These numbers aren't settled, and are only for information. With the Fermi level at the valence-band top, the formation energy came out at 7.06 eV at a charge of −1, 9.67 eV at −2 and 12.14 eV at −3. Counted from the valence-band top, the runs put the level (0/−1) at 2.04 eV.", "The charge +1 is stable by only 0.03 eV, which is within this method's error, so it may not be stable at all. Each charge's spin was chosen at a k-point that splits degenerate levels, and in PBEsol unless another came close there, so a higher one may be the true one. Only its likeliest places were calculated, so a lower one may have been missed. At a charge of +3 and +2 it has pushed one Ag so far that it may have taken that atom's site, and left that atom as the interstitial. The two may then cost less apart. Only the nearest neighbours are listed, so longer bonds may be left out. Where Y has a partly filled d shell, its levels are less sure, since r²SCAN misplaces such a shell.", "The remaining notes are on the crystal's structure and ground state.", "The crystal lies 10 meV per atom above another structure of this formula, one built by analogy with a form of YAgTe₂, in space group P-42_1m."], "on_the_method": {"known_error": "This sort of defect wasn't checked systematically, but donors' levels deeper than 0.1 eV were 0.4 eV from measured ones on average, and anion vacancies' 0.6 eV; formation energies were 0.5 eV off for Schottky and Frenkel pairs, nearly all in halides, and a like calculation of neutral oxygen vacancies was 0.8 eV off."}}, "run_times": {"this_property": ["Our DFT code, r²SCAN single point (16 atoms, 24 k-points): 18 s on 4 vCPUs (AMD EPYC).", "Our DFT code, HSE06 single point with band energies (16 atoms, 24 k-points, bands at 2 k-points): 3.4 min on 16 vCPUs (AMD EPYC).", "Our DFT code, r²SCAN single point with band energies (16 atoms, 64 k-points, bands at 4 k-points): 32 s on 4 vCPUs (AMD EPYC).", "Our DFT code, r²SCAN DFPT Γ-point phonons, permittivity and Born charges with their ground state (16 atoms, 48 k-points, further k-points of its own for the field's response): 3.0 min on 16 vCPUs (AMD EPYC).", "pydefect, finite-size charge corrections, 26 runs: 2 to 4 s each on 4 vCPUs (AMD EPYC), summing to 70 s.", "Its runs, timed or not, include those on the perfect crystal, and any on an element, but not those behind its hull of competing phases."]}}